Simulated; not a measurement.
{"formula": "Y2TiVO6", "space_group": "P2_1/c", "property": "magnetic ordering temperature, exchange couplings and magnons", "method": {"name": "r²SCAN+U (U = 1.4 eV on Ti and 1 eV on V) fit to collinear orders' energies, with a classical Monte Carlo", "program": "The DFT code and UppASD 6.0.2", "known_error": "On oxides and fluorides with a U it was mostly too low, and came within a quarter of the measured ordering temperature for 7 of 9 in our first test but only 1 of 11 in a second, where it gave 0.1 to 2 times the measured one, and it was far too high for a ferromagnetic iodide."}, "notes": ["These values belong to the calculated collinear order, which may well not be the real one, and another order would have others.", "The couplings are from the energies of collinear orders, with the relaxed crystal held. 18 runs were made, in cells of up to 40 atoms. The k-meshes have 45 to 90 points.", "The model leaves out anisotropy, which can hold a collinear order against a small gain.", "The Curie–Weiss temperature is much rougher than an ordering temperature, and can have the wrong sign where couplings compete.", "A coupling's neighbours are the number of such pairs that an atom of its first site has, on average.", "With the same couplings, quantum spins S would have mean-field and Curie–Weiss temperatures (S + 1)/S times as large as these classical ones.", "With a U the couplings and magnons may still be too strong. Classical spins order too low, which can hide that in the temperature.", "The remaining notes are on the crystal's structure and ground state.", "In our tests on oxides, the gap in r²SCAN with a U missed measured ones by 0.5 eV on average, and was about as often too wide as too narrow.", "r²SCAN+U can choose the wrong magnetic order, or give one to a crystal that really has none."], "caution": "Some of these results are doubtful; see the notes after them.", "values": {"neel_temperature_K": null, "mean_field_temperature_K": null, "curie_weiss_temperature_K": -2.5, "model_keeps_the_order": false, "magnon_bandwidth_meV": null, "mean_spins_with_what_they_induce_μB": {"V": 3.0}, "chief_couplings": [{"pair": "V–V", "distance_Å": 5.3, "neighbours": 2, "spins": "parallel", "J_meV": 0.94}, {"pair": "V–V", "distance_Å": 5.42, "neighbours": 4, "spins": "opposed", "J_meV": -0.02}, {"pair": "V–V", "distance_Å": 5.47, "neighbours": 4, "spins": "opposed", "J_meV": -0.45}, {"pair": "V–V", "distance_Å": 5.65, "neighbours": 2, "spins": "parallel", "J_meV": -0.91}, {"pair": "V–V", "distance_Å": 7.66, "neighbours": 2, "spins": "parallel", "J_meV": 0.12}, {"pair": "V–V", "distance_Å": 7.75, "neighbours": 2, "spins": "parallel", "J_meV": 0.47}]}, "structure": {"cell": {"a": 5.305, "b": 5.648, "c": 9.263, "beta": 124.21}, "sites": [["Y", "4e", 0.2714, 0.0692, 0.7518], ["Ti", "2a", 0, 0, 0], ["V", "2d", 0.5, 0, 0.5], ["O", "4e", 0.1234, 0.0469, 0.242], ["O", "4e", 0.2444, 0.7062, 0.0635], ["O", "4e", 0.3565, 0.1858, 0.0556]], "relaxed_in": "r²SCAN+U (U = 1.4 eV on Ti and 1 eV on V)", "starting_structure": "a calculated one from the Alexandria database"}, "ground_state": {"method": "r²SCAN+U", "program": "dft", "energy_above_hull_meV_per_atom": 0, "magnetic_order": "antiferromagnetic"}, "notes_on_the_results": {"notes": ["They are fitted to E = −Σ J e·e over pairs of unit vectors, so a positive J favours parallel spins. There are 7 couplings, out to 9.3 Å, which take in those of longer bonds. Of the couplings, 1 is too small to tell from none, and taken as none. The fit has no separate term for 2 bonds within that reach, the shortest at 7.75 Å, so their couplings are either missing or taken in by others. The fit misses the energies by 0.02 meV per spin, where those energies span 4.9 meV per spin.", "All of one atom's couplings add up to: V +3.11 meV. In such a sum each counts as positive where it favours this order. In the model, parallel spins lie 1.9 meV per spin above this order, with the structure held.", "Cooled in UppASD, the model ends in a spiral or canted state, 0.19 meV per spin below this order. That gain is 11.0% of the cooled state's energy. In that state the V–V pairs at 5.65 Å that are parallel in this order have a mean cosine of −0.50, and the V–V pairs at 7.75 Å that are parallel in this order have a mean cosine of −0.50.", "In a classical Monte Carlo (UppASD) the cooled state orders at 7.3 K, against 14 K in mean field. Since that state isn't the collinear order that was calculated, neither of its temperatures is given as a value.", "The remaining notes are on the crystal's structure and ground state.", "The lowest calculated mixture of competing phases rests on the fitted energy of V, with which that metal's compounds are usually off by 0.1 eV for each of its atoms, and seldom by over 0.3. Alloys and other metal-rich compounds of V are left out in r²SCAN+U, and one of them might lower the mixture."]}, "run_times": {"this_property": ["r²SCAN+U single point, 18 runs (spin-polarised): from 16 s (20 atoms, 90 k-points) to 77 s (40 atoms, 48 k-points) on 16 vCPUs, summing to 9.6 min.", "UppASD, classical Heisenberg Monte Carlo temperature scan with the model's ground state (2 spins and 16 couplings per cell, supercells of some thousands of spins): 22 s on 16 vCPUs (Intel Xeon).", "Together these used 2.7 vCPU-hours."]}}